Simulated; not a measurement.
{"formula": "Mn3Sn", "space_group": "P6_3/mmc", "property": "sound speeds, the Debye temperature, and rough estimates of the thermal conductivity", "method": {"name": "Christoffel's equation for sound, starting from the crystal as relaxed in vdW-DF-cx", "program": "VASP 6.6.1", "run_in": "vdW-DF-cx", "by_quantity": ["Debye temperature, longitudinal speed of sound, transverse speed of sound: vdW-DF-cx, from the elastic constants"], "in_general": "The elastic constants, from strained cells in the ground state's own method, give the speeds and the Debye temperature. Cahill's model gives the conductivity of a glass, and Slack's formula a rough one for the crystal, with no scattering calculated and the anharmonicity guessed from Poisson's ratio. In our test on 51 measured crystals, with r²SCAN's elastic constants, Slack's was typically off by a factor of 2.6, either way. The ground state's own program gives the stresses. Our own scripts fit the elastic constants to them, and apply the published formulas.", "as_run": ["These figures are from a single magnetic domain's constants, so the speeds along each axis depend on which domain that is."], "caveats": ["Real crystals have a little extra Mn on the Sn sites. This is the ideal Mn₃Sn."]}, "structure": {"cell": {"a": 5.415, "c": 4.312}, "sites": [["Mn", "6h", 0.8456, 0.6912, 0.25], ["Sn", "2c", "1/3", "2/3", 0.25]], "relaxed_in": "vdW-DF-cx", "starting_structure": "a measured one from the Crystallography Open Database"}, "values": {"longitudinal_sound_speed_of_a_polycrystal_in_km/s": 4.9, "shear_sound_speed_of_a_polycrystal_in_km/s": 2.57, "Debye_mean_of_the_sound_speeds_in_km/s": 2.83, "highest_sound_speed_in_any_direction_in_km/s": 5.64, "lowest_sound_speed_in_any_direction_in_km/s": 1.83, "acoustic_impedance_of_a_polycrystal_in_MRayl": 42.2, "Debye_temperature_from_the_elastic_constants_in_K": 352, "least_lattice_thermal_conductivity_at_300_K_by_Cahill's_model_in_W/(m_K)": 0.88, "lattice_thermal_conductivity_at_300_K_by_Slack's_formula_in_W/(m_K)": null}, "notes_on_the_results": {"notes": ["Sound, from the elastic constants by VASP's vdW-DF-cx: in a polycrystal 4.90 km/s lengthwise and 2.57 in shear, from a bulk modulus of 131 GPa, a shear modulus of 56.9 GPa and a density of 8.60 g/cm³. Its acoustic impedance is 42.2 MRayl.", "The three waves' speeds in km/s are 5.64, 2.54 and 2.23 along a; 5.08, 3.03 and 1.94 along b; 5.46, 2.23 and 1.83 along c. Over all directions they range from 1.83 to 5.64.", "Debye temperature: 352 K, from a mean speed of 2.83 km/s, which is over the single crystal's directions and weights the slowest waves most.", "Cahill's model gives 0.88 W/(m K) at 300 K for the conductivity that its lattice would have as a glass, which is roughly the least that it could have.", "In vdW-DF-cx it is a metal, whose electrons carry and scatter heat, so Slack's estimate is left out.", "Its magnetic order has less symmetry than the crystal. These figures are from a single magnetic domain's constants, so the speeds along each axis depend on which domain that is."]}, "run_times": {"this_calculation": ["The learned potential PET-OMat, finite-difference Hessian to precondition DFT's relaxation, 7 runs (16 atoms): 12 to 13 s each on 4 vCPUs (AMD EPYC), summing to 90 s.", "VASP, vdW-DF-cx relaxation in a fixed cell for the elastic constants, 7 runs (16 atoms, 858 k-points, spin-polarised): from 58 min (2 steps) to 6.0 h (7 steps) on 32 vCPUs, summing to 25 h.", "Together these used 792 vCPU-hours."]}}